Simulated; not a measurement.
{"formula": "Cs3Sc2NpSe6", "space_group": "C2/m", "property": "Bader charges", "method": {"name": "r²SCAN+rVV10, with Bader's analysis of the density", "program": "our DFT code", "known_error": "In our tests on over 100 crystals, our DFT code's and VASP's mean charges of an element differed by 0.01 e in the median, and by about 0.3 e at most, in perchlorates, where our DFT code's match a calculation with all the electrons."}, "notes": ["A Bader charge is not an oxidation state: in a salt it's usually smaller, and in an alloy it also counts how the atoms share the space.", "Our own script averages the atoms' charges, and gives any maximum of the density on a bond between two like atoms of a non-metal or metalloid to those atoms.", "The values leave out spin–orbit coupling.", "The remaining notes are on the crystal's structure and ground state.", "A partly filled 5f shell has several states in r²SCAN, and a calculation can end in one that is up to 0.1 eV per atom above the lowest, with another gap and another ranking of the magnetic orders.", "The ground state's moments on neptunium are the spins alone, without the orbital moments that spin–orbit coupling brings. The real moments on neptunium, and their order, may be quite different, or they may vanish.", "r²SCAN puts the filled 5f levels of neptunium too high and the empty ones too low, so the real gap may be much wider than r²SCAN's.", "With spin–orbit coupling a gap in r²SCAN+rVV10 is usually too narrow, so it needn't be nearer the real one than the gap without.", "r²SCAN+rVV10 can choose the wrong magnetic order, or give one to a crystal that really has none."], "caution": "The crystal's structure or ground state is in some doubt; see the notes after the results.", "structure": {"cell": {"a": 7.146, "b": 12.371, "c": 8.607, "beta": 106.05}, "sites": [["Cs", "2a", 0, 0, 0], ["Cs", "4g", 0, 0.3373, 0], ["Sc", "4h", 0, 0.1668, 0.5], ["Np", "2d", 0, 0.5, 0.5], ["Se", "4i", 0.2084, 0, 0.6804], ["Se", "8j", 0.2369, 0.3242, 0.6824]], "relaxed_in": "r²SCAN+rVV10", "starting_structure": "a calculated one from the Alexandria database"}, "values": {"mean_charges_e": {"Cs": 0.76, "Sc": 1.82, "Np": 1.81, "Se": -1.29}, "mean_basin_volumes_Å3": {"Cs": 35.8, "Sc": 11.2, "Np": 22.1, "Se": 35.6}}, "ground_state": {"method": "r²SCAN+rVV10", "program": "our DFT code", "energy_above_hull_meV_per_atom": 14, "magnetic_order": "antiferromagnetic"}, "notes_on_the_results": {"notes": ["The remaining notes are on the crystal's structure and ground state.", "The ground state's band edges weren't searched for again with spin–orbit coupling, so its gap with that may be too wide."]}, "run_times": {"this_property": ["Our DFT code, r²SCAN+rVV10 single point with Bader charges (24 atoms, 64 k-points, spin-polarised): 25 min on 16 vCPUs (Intel Xeon)."]}}